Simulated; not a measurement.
{"formula": "CaMgRhGe2", "space_group": "I-4m2", "property": "orbital make-up of the electronic states", "method": {"name": "r²SCAN, with Löwdin's projections of the states", "program": "our DFT code", "known_error": "In our tests on 61 crystals, our DFT code and VASP agreed within 0.05 eV on a centre and 1 point on a share nine times in ten, but another choice of orbitals often changes a share by 10 to 60% of itself, and typically moves a centre by 0.1 eV, or by 0.3 for an early metal's d and 0.7 for a metal's p."}, "notes": ["Our DFT code projects the states on free atoms' orbitals, made orthogonal by Löwdin's method, and our own script averages over energy, so counts and shares are approximate.", "A shell's centre is the mean energy of the middle 80% of its filled states, over all its element's atoms, and its marks are the means around their 10% and 90% points. Its count includes its share of the bonds, so a formally empty shell has one too.", "Energies are from the Fermi level, and states are counted down to −12 eV, or −17 for Ge 4s and Ge 4p. A shell may have gaps between its marks, so its centre is a mean and needn't be a level. Weight in a distant band can pull a mark far out, and the centre too.", "Densities of states are of both spins, and are converged to about 5%, except beside narrow peaks and in dips. Those at the Fermi level are averaged over about 0.1 eV, so beside a steep edge they take in its tail.", "The rest of the states lies in shells that aren't named, such as most elements' outer s, or in no orbital, as between the atoms. Most metals' empty p shells aren't projected on, so their neighbours' counts and shares take in part of that weight.", "The empty d shell of Ca is projected on for the shares, and not for the counts.", "The d shell of Ca is wide enough to take in part of the neighbours' states, so its weight at the Fermi level can be too high."], "structure": {"cell": {"a": 4.12, "c": 11.194}, "sites": [["Ca", "2a", 0, 0, 0], ["Mg", "2c", 0, 0.5, 0.25], ["Rh", "2d", 0, 0.5, 0.75], ["Ge", "4e", 0, 0, 0.3883]], "relaxed_in": "r²SCAN", "starting_structure": "a calculated one from the Alexandria database"}, "values": {"filled_shells": {"Rh 4d": {"electrons_per_atom": 8.6, "centre_eV": -2.27, "lower_mark_eV": -3.9, "upper_mark_eV": -0.7}, "Ge 4s": {"electrons_per_atom": 1.5, "centre_eV": -8.86, "lower_mark_eV": -10.4, "upper_mark_eV": -4.4}, "Ge 4p": {"electrons_per_atom": 3.5, "centre_eV": -2.78, "lower_mark_eV": -5.5, "upper_mark_eV": -0.5}}, "states_at_the_fermi_level_per_eV_per_atom": 0.59, "mean_states_per_eV_per_atom_in_ranges_from_the_fermi_level": {"−1.5 to 0 eV": 0.65, "−0.3 to 0 eV": 0.59, "0 to 0.3 eV": 0.51, "0 to 1.5 eV": 0.29}, "shares_at_the_fermi_level_percent": {"Ge 4p": 39, "Rh 4d": 35, "Ca 3d": 16, "Ge 4s": 3, "the rest": 7}, "states_at_the_fermi_level_per_eV_per_atom_of_its_element": {"Ca 3d": 0.46, "Rh 4d": 1.02, "Ge 4s": 0.045, "Ge 4p": 0.58}}, "ground_state": {"method": "r²SCAN", "program": "our DFT code", "energy_above_hull_meV_per_atom": 100, "magnetic_order": "none"}, "notes_on_the_results": {"notes": ["Within 1.5 eV of the Fermi level the density of states, per eV and atom and averaged over about 0.1 eV, is highest (0.93) at −1.15 eV. Within 1.5 eV of the Fermi level it is lowest (0.22) at +0.85 eV."]}, "run_times": {"this_property": ["Our DFT code, r²SCAN single point with density of states, 2 runs (5 atoms, 9×9×9 k-mesh, 17×17×17 k-mesh for the density of states): 47 s each on 4 vCPUs (AMD EPYC).", "Of these, the runs added for the analysis of the shells (methods run: r²SCAN) used 3.1 vCPU-minutes.", "Of these, the runs added for the analysis of the Fermi level (methods run: r²SCAN) used 3.1 vCPU-minutes.", "A calculation may also rest on runs that weren't added for it."]}}